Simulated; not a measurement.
{"formula": "CsBeVO4", "space_group": "Pnma", "property": "relaxed structure and formation energy", "method": {"name": "r²SCAN", "program": "dft", "known_error": "On oxides and halides in our tests, it missed measured formation enthalpies by 0.07 eV per atom and volumes by 1% on average. Its competing phases and elements may have used any of our builds. Put on one zero, their energies agreed within 0.13 meV per atom in nine of ten, but about one magnetic run in fifty ended in another state."}, "notes": ["A learned potential took the relaxation's first steps, and DFT finished it. No distortion of lower symmetry was looked for, except any that an order of spins or orbitals brings, so the crystal may be unstable against one.", "The hull is built from a list of measured and predicted phases of these elements, in the same method. Most of those were relaxed by a learned potential and then loosely by DFT, which in a few left the potential's cell as it was.", "In our tests the cohesive energies of 22 transition metals missed by 0.4 eV per atom on average, and a compound carries its elements' errors in proportion.", "A label such as O1 counts that element's sites, in the structure's order.", "The formation energy is relative to bcc Cs, hcp Be, bcc V and O₂ molecules.", "In a chromate or an alkali metal's vanadate, the gap in r²SCAN can be too wide, as four were by 15 to 23% in our tests."], "values": {"formation_energy_eV_per_atom": -2.691, "energy_above_hull_meV_per_atom": 0, "cohesive_energy_eV_per_atom": 5.62, "band_gap_eV": 3.66, "gap_is_direct": true, "least_direct_gap_eV": 3.66, "density_g_per_cm3": 3.85, "volume_Å3_per_atom": 15.84, "magnetic_order": "none", "dimensions_of_bonding": 3, "is_polar": false, "nearest_neighbours_Å": {"Be–O": 1.62, "V–O": 1.68, "Cs–O": 3.15}, "neighbours": {"Cs": "13 O at 3.15 to 3.69 Å and 2 Be at 3.67 Å [2 more O at 3.94 Å]", "Be": "4 O (1 at 1.62 and 3 at 1.63 Å) [BeO₄ tetrahedron]", "V": "4 O (1 at 1.68, 1 at 1.70 and 2 at 1.72 Å) [VO₄ tetrahedron]", "O1": "1 Be at 1.62 Å, 1 V at 1.70 Å and 4 Cs (2 at 3.36 and 2 at 3.64 Å)", "O2": "1 Be at 1.63 Å, 1 V at 1.68 Å and 3 Cs (2 at 3.39 and 1 at 3.52 Å)", "O3": "1 Be at 1.63 Å, 1 V at 1.72 Å and 3 Cs (1 at 3.15, 1 at 3.18 and 1 at 3.69 Å)"}, "shortest_distances_of_other_pairs_Å": {"Be–V": 3.13, "Cs–V": 3.83}, "lowest_mixture_of_other_formulas": [{"formula": "CsVO3", "space_group": "Pbcm", "share_of_atoms": 0.714, "formation_energy_eV_per_atom": -2.556, "structure_is_from": "the Materials Project"}, {"formula": "BeO", "space_group": "P6_3mc", "share_of_atoms": 0.286, "formation_energy_eV_per_atom": -2.978, "structure_is_from": "the Materials Project"}], "energy_above_that_mixture_meV_per_atom": -14}, "structure": {"cell": {"a": 8.648, "b": 5.426, "c": 9.451}, "sites": [["Cs", "4c", 0.0119, 0.25, 0.2065], ["Be", "4c", 0.3095, 0.25, 0.9116], ["V", "4c", 0.1926, 0.25, 0.5766], ["O", "4c", 0.2629, 0.25, 0.7451], ["O", "4c", 0.4981, 0.25, 0.921], ["O", "8d", 0.2406, 0.0058, 0.989]], "relaxed_in": "r²SCAN", "before_relaxation": {"source": "a guess, made by putting other elements into another crystal's structure, and relaxing or resizing it with learned potentials", "space_group": "Pna2_1", "cell": {"a": 8.796, "b": 9.502, "c": 5.453}, "sites": [["Cs", "4a", 0.0149, 0.2054, 0], ["Be", "4a", 0.1888, 0.411, 0.4982], ["V", "4a", 0.1902, 0.5791, 0.9979], ["O", "4a", 0.0025, 0.412, 0.4976], ["O", "4a", 0.2378, 0.2457, 0.4882], ["O", "4a", 0.2462, 0.9854, 0.2467], ["O", "4a", 0.2459, 0.9946, 0.7585]]}}, "notes_on_the_results": {"notes": ["The crystal's relaxation began in space group Pna2_1 with 28 atoms in the primitive cell, and ended within 0.03 Å of the higher symmetry of space group Pnma.", "Through its 4 O, Be shares corners with 4 V. Through its 4 O, V shares corners with 4 Be. That count leaves out Cs.", "No other structure of this formula was found to lie lower.", "No moments survive from a start with parallel spins.", "The band gap is direct, at Γ."]}, "run_times": {"relaxation_and_ground_state": ["The learned potential PET-OMat, first guess at the structure, which DFT may not use (28 atoms): 14 s on 4 vCPUs (AMD EPYC).", "r²SCAN single point (28 atoms, 24 k-points, spin-polarised): 24 s on 4 vCPUs (AMD EPYC).", "r²SCAN relaxation, 2 runs (28 atoms): 13 s (24 k-points, 8 steps) and 22 s (90 k-points, 2 steps) on 16 vCPUs (AMD EPYC).", "r²SCAN single point with band energies (28 atoms, 24 k-points, bands at 35 k-points): 21 s on 16 vCPUs (AMD EPYC).", "r²SCAN single point with band energies (28 atoms, 24 k-points, bands at 4 k-points): 11 s on 4 vCPUs (AMD EPYC).", "Together these used 18 vCPU-minutes."]}}